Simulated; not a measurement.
{"formula": "BaGaF6", "space_group": "R-3m", "property": "phonon spectrum", "method": {"name": "harmonic phonons by finite displacements in r²SCAN", "program": "Our DFT code for the forces and phonopy 4.13 for the interpolation, with our own scripts for the force constants and sums", "known_error": "In our tests of r²SCAN, 11 of 136 crystals with a measured structure had an imaginary mode, and in 7 crystals whose lowest mode was at 20i to 73i cm⁻¹, VASP's lay within 9 cm⁻¹ of it."}, "notes": ["The force constants are from frozen waves at 4 distinct wavevectors, on a superlattice that is at least 9 Å across. The softest waves were calculated again with more k-points.", "The electrons are smeared by 0.15 eV, which weakens any anomaly that comes from the Fermi surface.", "The zone's boundary is listed only where a wave doubles the cell.", "The k-points can move a metal's low modes far: in our tests a denser mesh raised one by half in one metal, and made a large imaginary one real in another.", "The spectrum is that of this magnetic state, and weak moments that the real metal lacks could hide an instability.", "The dispersion's lines are in the reciprocal axes of the conventional cell, and run from Γ up to the wave that doubles the primitive cell. A point with * is interpolated, which is least sure for the lowest branches, and can make a real mode imaginary. On a superlattice under 10 Å across, a low mode with * can be off by half or more, as one was in our test of HfVGe.", "A negative frequency is an imaginary one.", "Wavevectors q are in the reciprocal axes of the conventional cell.", "The remaining notes are on the crystal's structure and ground state.", "r²SCAN can give a metal moments that are too large, or that the real one lacks, and can choose the wrong order."], "caution": "Some of these results are doubtful; see the notes after them.", "structure": {"cell": {"a": 7.328, "c": 7.281}, "sites": [["Ba", "3a", 0, 0, 0], ["Ga", "3b", 0, 0, 0.5], ["F", "18h", 0.1175, 0.8825, 0.6585]], "relaxed_in": "r²SCAN", "starting_structure": "a calculated one from the Alexandria database"}, "values": {"has_imaginary_modes": true, "most_imaginary_frequency_cm-1": -42, "most_imaginary_at": "q = (1/2, 0, 1/2)", "highest_frequency_cm-1": 533, "optical_frequencies_at_gamma_cm-1": [38, 100, 100, 101, 101, 107, 171, 171, 178, 194, 194, 203, 243, 243, 248, 362, 362, 441, 441, 497, 533], "frequencies_at_zone_boundary_cm-1": {"q = (1/2, 0, 1/2)": [-42, 56, 73, 78, 85, 87, 109, 109, 121, 124, 165, 190, 194, 200, 220, 229, 244, 255, 324, 367, 446, 466, 496, 518], "q = (0, 1/2, 1)": [17, 48, 64, 70, 96, 102, 102, 118, 120, 127, 159, 166, 180, 211, 218, 228, 249, 267, 345, 351, 451, 458, 494, 519], "q = (0, 0, 3/2)": [67, 67, 85, 85, 86, 90, 112, 112, 119, 122, 166, 166, 172, 172, 228, 228, 253, 254, 347, 347, 451, 451, 488, 523]}, "dispersion_cm-1": {"(ζ, 0, 0)": {"ζ = 0": [0, 0, 0, 38, 100, 100, 101, 101, 107, 171, 171, 178, 194, 194, 203, 243, 243, 248, 362, 362, 441, 441, 497, 533], "ζ = 3/8*": [-30, 37, 38, 66, 79, 90, 106, 112, 119, 149, 171, 178, 190, 190, 215, 241, 250, 254, 350, 357, 451, 451, 494, 524], "ζ = 1/2*": [-32, 47, 50, 73, 84, 92, 103, 115, 120, 137, 169, 181, 186, 188, 219, 239, 253, 254, 344, 355, 454, 455, 493, 521], "ζ = 3/4*": [33, 51, 65, 74, 92, 100, 103, 120, 120, 127, 168, 182, 183, 184, 225, 232, 244, 263, 337, 349, 455, 460, 494, 519], "ζ = 9/8*": [50, 59, 65, 74, 89, 101, 108, 115, 122, 137, 171, 172, 180, 188, 227, 227, 238, 266, 338, 343, 456, 460, 496, 519], "ζ = 3/2": [17, 48, 64, 70, 96, 102, 102, 118, 120, 127, 159, 166, 180, 211, 218, 228, 249, 267, 345, 351, 451, 458, 494, 519]}, "(ζ, ζ, 0)": {"ζ = 0": [0, 0, 0, 38, 100, 100, 101, 101, 107, 171, 171, 178, 194, 194, 203, 243, 243, 248, 362, 362, 441, 441, 497, 533], "ζ = 1/6*": [-22, 30, 37, 50, 84, 87, 110, 112, 114, 158, 172, 175, 187, 196, 211, 241, 247, 253, 355, 357, 448, 448, 495, 527], "ζ = 5/24*": [-24, 33, 43, 61, 81, 87, 112, 113, 115, 151, 172, 175, 184, 197, 214, 240, 248, 256, 352, 355, 450, 450, 494, 524], "ζ = 1/4*": [-20, 38, 49, 67, 80, 87, 112, 114, 115, 144, 171, 175, 181, 198, 215, 239, 250, 258, 350, 354, 452, 453, 494, 522], "ζ = 1/3*": [26, 50, 57, 59, 90, 92, 111, 116, 117, 132, 166, 171, 180, 202, 216, 235, 251, 262, 347, 352, 453, 457, 493, 520], "ζ = 1/2": [17, 48, 64, 70, 96, 102, 102, 118, 120, 127, 159, 166, 180, 211, 218, 228, 249, 267, 345, 351, 451, 458, 494, 519]}, "(0, 0, ζ)": {"ζ = 0": [0, 0, 0, 38, 100, 100, 101, 101, 107, 171, 171, 178, 194, 194, 203, 243, 243, 248, 362, 362, 441, 441, 497, 533], "ζ = 3/8*": [33, 33, 35, 70, 90, 90, 104, 118, 118, 169, 169, 169, 191, 191, 208, 242, 242, 250, 349, 349, 451, 451, 498, 528], "ζ = 3/4*": [51, 51, 51, 73, 95, 95, 117, 117, 121, 153, 174, 174, 185, 185, 218, 236, 236, 260, 337, 337, 459, 459, 501, 519], "ζ = 9/8*": [61, 61, 65, 88, 91, 91, 111, 111, 117, 139, 173, 173, 177, 177, 230, 230, 231, 268, 342, 342, 456, 456, 494, 520], "ζ = 3/2": [67, 67, 85, 85, 86, 90, 112, 112, 119, 122, 166, 166, 172, 172, 228, 228, 253, 254, 347, 347, 451, 451, 488, 523]}}, "density_of_states": {"bin_width_cm-1": 40, "percent_of_modes": [3, 11, 20, 5, 16, 9, 9, 0, 7, 1, 0, 8, 6, 3], "percent_imaginary": 1.8}, "mean_frequency_cm-1": null, "zero_point_energy_meV_per_atom": null, "vibrational_entropy_J_per_K_mol_atoms": null, "isochoric_heat_capacity_J_per_K_mol_atoms": null}, "ground_state": {"method": "r²SCAN", "program": "our DFT code", "energy_above_hull_meV_per_atom": 96, "magnetic_order": "ferromagnetic", "kind_of_order_is_decided_in_this_method": false}, "notes_on_the_results": {"notes": ["There are imaginary modes at 1 of the 4 wavevectors that were calculated. The lowest calculated mode is 42i cm⁻¹ at q = (1/2, 0, 1/2). It has 65% of its kinetic energy on F and 35% on Ba, and moves the atoms mostly perpendicular to c. F moves furthest. So in r²SCAN the crystal would distort at 0 K, but that functional can invent such a mode in a magnetic metal. In our test it gave a stable ferromagnet (hcp Co) a mode of about 250i cm⁻¹ in two codes, where PBEsol has a real one at 266 cm⁻¹.", "The sums over the modes don't count as values, since they need every mode to be real. With every imaginary mode, which is 1.8% of all, taken as a real one of the same size, the sums over the zone give a mean frequency of 215 cm⁻¹, a zero-point energy of 40.0 meV per atom, and at 298 K an entropy of 32.2 and a heat capacity of 22.2 J/(K·mol of atoms). The lowest gap in the spectrum runs from 268 to 324 cm⁻¹.", "It's calculated as a metal, without LO–TO splitting, so if the real crystal has a gap, the top of each band of modes may be too low.", "The forces are those of its calculated ferromagnetic order at 0 K.", "The remaining notes are on the crystal's structure and ground state.", "The magnetic order is undecided, since the lowest states are too close to rank with confidence.", "The crystal's carriers and moments are those of holes in its anions' p bands. A functional without exact exchange spreads such holes too far, and so can a hybrid on the same symmetric structure. A real crystal would probably trap them, on single anions or in bonds between two, and not be a magnetic metal."]}, "run_times": {"this_property": ["Our DFT code, r²SCAN single point, 45 runs (spin-polarised): from 16 s (8 atoms, 10×10×10 k-mesh) to 4.5 min (16 atoms, 980 k-points) on 16 vCPUs, summing to 61 min.", "phonopy, phonon spectrum and thermal properties from given force constants (8 atoms): 1 s on 4 vCPUs (Intel Xeon).", "phonopy, phonon density of states from given force constants (8 atoms): 2 s on 4 vCPUs (Intel Xeon).", "phonopy, phonon dispersion from given force constants (8 atoms): 2 s on 4 vCPUs (Intel Xeon).", "Together these used 16 vCPU-hours."]}}